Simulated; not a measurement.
{"step": "RuH(PF2)2* → Ru(PF2)2* + H*", "face": "Ru(0001)", "about": "Part of a network of reactions for the thermal atomic layer deposition of Ru on itself. The slab was cut from the crystal at rev-vdW-DF2's lattice (a = 2.711, c = 4.276 Å), and is 6.4 Å thick, with its lowest 50% of atoms held. In rev-vdW-DF2's tests of this slab with Cl, CO and an adatom, a finer k-mesh than the energies' moved an energy of adsorption by up to 0.01 eV (0.5%), a wider cell (where the site was the same) by 0.01 eV (0.6%), and more held layers by 0.07 eV (3.3%), where the percentages are of those energies' mean size.", "method": "Plane-wave PAW DFT in our DFT code. rev-vdW-DF2 made the structures and vibrations, from starts that learned potentials proposed, and r²SCAN+rVV10, optB88-vdW and RPBE are single points on those structures. optB88-vdW is close kin to rev-vdW-DF2, so their agreement shows little, and RPBE has no dispersion, so it binds large fragments too weakly. A star marks what is adsorbed. Each fragment is alone in its cell on a clean face, where a film that grows is crowded and rough. Energies are electronic, with no zero-point energy unless they say so. The slab is Ru64, with its lowest 32 atoms held, in a cell of 1.02 nm² by 22.5 Å, with a dipole correction. Its k-mesh is 2×2 shifted for structures and 3×3 shifted for energies, which are extrapolated from a Gaussian smearing of 0.2 eV. Each energy had a search for lower electronic states. rev-vdW-DF2's also tested for a magnet, and the other methods have spin only where it found one. Wavenumbers are with the slab held still, so by the reduced mass the stretch of a bond to one of its atoms is too low, by up to about half where that atom is much the lighter. Reactants and products are each at their lowest found, and apart, from runs that aren't among those timed here. Atoms count as bonded within 1.22 times the sum of their covalent radii plus 0.1 Å, and hollows of different stacking aren't told apart.", "search": "The learned potential PET-MAD began 18 scans and 40 guesses with the bonds half made, and refined the lowest, which it also tried at 24 other places. Another learned potential climbed from 32 copies of the lowest tops. DFT tried 3 of the lowest paths, and a lower one may exist. Moves between sites and conformers are taken to be faster than the step. One calculator jumped between all these structures, which is the likely cause of any warning on its trajectory's energy.", "known_errors": ["Against 15 barriers of small molecules on Ru, Rh, Ir and NiAl, derived from measurements (three are those of functionals that match molecular beams, one of them RPBE), the mean absolute error was 0.41 eV (46% of the mean size) in rev-vdW-DF2, 0.50 (55%) in r²SCAN+rVV10, 0.35 (39%) in optB88-vdW and 0.16 (18%) in RPBE. On average rev-vdW-DF2 put the 7 from the gas 0.56 eV (77%) too low, the 5 splittings on the surface 0.29 eV (31%) too low and the 3 recombinations 0.28 eV (22%) too high. In rev-vdW-DF2, 29 differences between them of over 0.2 eV (0.87 on average) were 58% off, and 86% had the right sign. So rev-vdW-DF2 missed our pass mark (0.2 eV and 25%, with differences under 50% off and 85% right in sign). RPBE met it. Trends between faces are barely tested. No measured case had a halogen, a precursor or a large ligand, or was on Mo or a silicide.", "In all 26 whole reactions that were checked against tabulated enthalpies (of metal halides, carbonyls and RuO₄), all four methods put the way from the gaseous precursor to the film too far uphill, by a mean 1.6 to 1.9 eV a molecule (47% to 57% of the mean size). Their spread doesn't show this error, and how it's shared among the steps is unknown.", "A random 162 steps were searched again on PET-MAD alone, about three times as hard and from another seed. In rev-vdW-DF2 its top was over 0.1 eV lower (about 14% of a typical barrier) in 24, and that much higher in 11. Only 10 of the lower ones were converged saddles that lead to the products, and those were at most 0.5 eV lower.", "As a test of the program alone, VASP made r²SCAN+rVV10 single points on the same structures for 1099 steps of smaller fragments without spin. Its barriers differed from our DFT code's by a mean 0.004 eV (0.6% of their mean size), and by at most 0.03."], "outcome": "On the lowest proposed path DFT found no saddle, and its start relaxed straight to the products. The top is no stationary point: DFT relaxed it with its reacting coordinates held where PET-MAD's path was highest, and with springs on any other bond within the adsorbate that was about to part.", "top_above_the_reactants_eV": {"rev-vdW-DF2": -0.03, "r²SCAN+rVV10": -0.04, "optB88-vdW": 0.0, "RPBE": -0.02, "range": "0.04 eV, of values near zero (0.04 eV without RPBE)"}, "reaction_energy_eV": {"rev-vdW-DF2": -0.19, "r²SCAN+rVV10": -0.22, "optB88-vdW": -0.15, "RPBE": -0.2, "range": "0.07 eV, 37% of their mean size (0.07 eV without RPBE)", "signs": "agree"}, "rates": {"about": "By transition-state theory, at kT/h over the highest in free energy of the top and the two sides, with no tunnelling, diffusion or count of equivalent paths. Where two fragments meet, a constant is per site, and is to be multiplied by both coverages. The adsorbate's atoms vibrate harmonically on a rigid slab, with imaginary modes and those under 50 cm⁻¹ raised to that, which understates the entropy of what is loosely bound.", "°C": [200, 300, 400], "forward": {"rev-vdW-DF2_zero_point_change_to_the_top_eV": -0.03, "rev-vdW-DF2_prefactor_over_the_top_at_300_°C_per_s": "2.9e+12", "log10_rate_constant_per_s": {"rev-vdW-DF2": [13.0, 13.0, 13.0], "r²SCAN+rVV10": [13.0, 13.1, 13.0], "optB88-vdW": [12.8, 12.8, 12.8], "RPBE": [13.0, 13.0, 12.9], "range": [0.2, 0.3, 0.2], "range_without_RPBE": [0.2, 0.3, 0.2]}}, "backward": {"rev-vdW-DF2_zero_point_change_to_the_top_eV": -0.05, "rev-vdW-DF2_prefactor_over_the_top_at_300_°C_per_s": "5.0e+12", "log10_rate_constant_per_s": {"rev-vdW-DF2": [11.3, 11.7, 11.9], "r²SCAN+rVV10": [11.0, 11.5, 11.7], "optB88-vdW": [11.5, 11.8, 11.9], "RPBE": [11.2, 11.5, 11.7], "range": [0.5, 0.3, 0.2], "range_without_RPBE": [0.5, 0.3, 0.2]}}}, "in_rev-vdW-DF2": {"apart": {"RuH(PF2)2*": "Ru to 3 Ru; P to 3 Ru (×2); H to 1 Ru", "Ru(PF2)2*": "Ru to 3 Ru; P to 3 Ru (×2)", "H*": "H to 3 Ru"}, "along_the_path": {"top": {"eV_against_the_top_on_the_structures_mesh": 0.0, "parting_Ru1–H8_Å": 2.21, "bonded": "Ru to 3 Ru; P to 3 Ru (×2); H to 2 Ru"}, "after": {"eV_against_the_top_on_the_structures_mesh": -0.04, "parting_Ru1–H8_Å": 2.7, "bonded": "Ru to 3 Ru; P to 3 Ru (×2); H to 3 Ru"}}, "at_the_top": {"bonds_to_the_slab_Å": {"Ru1–Ru(s)": [2.53, 2.59, 2.79], "P3–Ru(s)": [2.29, 2.79, 2.92], "P6–Ru(s)": [2.29, 2.71, 2.81], "H8–Ru(s)": [1.82, 1.95]}, "own_bonds_Å": {"Ru1–P3": 2.28, "F2–P3": 1.61, "P3–F4": 1.62, "Ru1–P6": 2.29, "F5–P6": 1.61, "P6–F7": 1.63}, "bader_charge_e": -0.45, "bader_charges_e": {"Ru1": 0.08, "F2": -0.8, "P3": 1.45, "F4": -0.79, "F5": -0.79, "P6": 1.44, "F7": -0.79, "H8": -0.25}, "work_function_eV": {"clean": 5.3, "with_it": 5.54}, "d_band_centre_of_the_bonded_atoms_when_clean_eV": -1.46, "largest_move_of_a_slab_atom_Å": 0.06, "wavenumbers_cm-1": "12i 41 51 91 111 135 140 161 165 173 179 191 215 247 358 373 377 383 625 701 713 725 754 1147", "structure_Å": "Ru1 0.00 0.00 2.11; F2 3.14 -0.12 3.01; P3 2.14 0.77 2.12; F4 2.06 1.98 3.19; F5 1.56 -2.68 3.00; P6 0.32 -2.26 2.05; F7 -0.81 -2.70 3.14; H8 -2.05 -0.08 1.31; Ru(s) -1.16 -1.01 0.02; Ru(s) 1.57 -0.98 0.03; Ru(s) 0.23 1.37 -0.01; Ru(s) 2.95 1.34 0.05; Ru(s) 0.23 -3.35 0.05; Ru(s) -2.48 1.34 0.05"}}, "notes": ["In r²SCAN+rVV10 the top lies below the reactants or the products, so the barrier is only the rise to the higher of those."], "run_times": ["a search for a fragment's poses with the learned potential PET-MAD (72 atoms): 614 s on 16 vCPUs (AMD EPYC).", "a search for a step's saddles with the learned potential PET-MAD (72 atoms): 666 s on 16 vCPUs (AMD EPYC).", "rev-vdW-DF2 search for a saddle and its ends in our DFT code, with the learned potential PET-MAD choosing the steps, 2 runs (72 atoms): 210 to 1,471 s each on 16 vCPUs (AMD EPYC, Intel Xeon).", "rev-vdW-DF2 relaxation of a slab in our DFT code (64 atoms): 29 s on 16 vCPUs (AMD EPYC).", "rev-vdW-DF2 single point on a slab in our DFT code, with a search for lower electronic states, 3 runs (64 to 72 atoms): 16 to 352 s each on 16 vCPUs (AMD EPYC, Intel Xeon).", "r²SCAN+rVV10 single point on a slab in our DFT code, with a search for lower electronic states, 2 runs (64 to 72 atoms): 130 to 202 s each on 16 vCPUs (AMD EPYC).", "optB88-vdW single point on a slab in our DFT code, with a search for lower electronic states, 2 runs (64 to 72 atoms): 32 to 291 s each on 16 vCPUs (AMD EPYC, Intel Xeon).", "RPBE single point on a slab in our DFT code, with a search for lower electronic states, 2 runs (64 to 72 atoms): 24 to 39 s each on 16 vCPUs (AMD EPYC).", "searches for saddles and their ends with a learned potential, and not DFT (72 atoms): 20 s on one shared H100.", "rev-vdW-DF2 force constants of an adsorbate by finite differences in our DFT code, 2 runs (72 atoms): 375 to 472 s each on 16 vCPUs (AMD EPYC, Intel Xeon)."]}